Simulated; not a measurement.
{"formula": "CoPt6Cu", "space_group": "Fm-3m", "property": "plasma frequency and Fermi velocity", "method": {"name": "r²SCAN", "program": "The DFT code and BoltzTraP2 26.3.1", "known_error": "In our tests on 28 metals, its plasma frequencies missed the measured ones by 13% in the median and were mostly too high, most of all in the magnets Fe and FeSn, at 1.7 and 2.6 times the measured."}, "notes": ["BoltzTraP2 interpolated the bands from 969 irreducible k-points. The sums over the Fermi surface are at 300 K, without spin–orbit coupling. The plasma frequency is Drude's, unscreened. All electrons are taken to have one mean free path λ, which isn't calculated. Correlations that make electrons heavier are left out.", "These are the figures of the magnetic order that is given, and can change much with that order.", "The remaining notes are on the crystal's structure and ground state.", "r²SCAN puts the magnetic metals Cr, Fe and Co too low in energy beside many of their compounds, so one that has been made can seem unstable, most of all where that element is among its competing phases.", "r²SCAN can give a metal moments that are too large, or that the real one lacks, and can choose the wrong order."], "caution": "The crystal's structure or ground state is in some doubt; see the notes after the results.", "structure": {"cell": {"a": 7.733}, "sites": [["Co", "4a", 0, 0, 0], ["Pt", "24d", 0, 0.25, 0.25], ["Cu", "4b", 0.5, 0.5, 0.5]], "relaxed_in": "r²SCAN", "starting_structure": "a calculated one, made by putting other elements into a structure from the Materials Project or the Crystallography Open Database and relaxing it with the learned potential PET-OMat"}, "values": {"plasma_frequency_eV": 5.59, "rms_fermi_velocity_1e5_m_per_s": 4.6, "resistivity_times_mean_free_path_1e-16_ohm_m2": 8.01, "spin_polarisation_of_current_percent": 25}, "ground_state": {"method": "r²SCAN", "program": "dft", "energy_above_hull_meV_per_atom": 9, "magnetic_order": "ferromagnetic"}, "notes_on_the_results": {"notes": ["The mean plasma frequency is 4.43 eV for the majority spin and 3.42 eV for the minority spin, which add in squares. In these sums the two spins have 0.46 and 0.36 states per eV and atom, with root-mean-square velocities of 4.87 and 4.23 × 10⁵ m/s. With one relaxation time, the current's spin polarisation is 25%, in favour of the majority spin.", "The remaining notes are on the crystal's structure and ground state.", "The crystal lies 9 meV per atom above another structure of this formula, one from Alexandria in space group P4/mmm.", "Spin–orbit coupling takes the ground state's density of states at the Fermi level from 0.84 to 1.10 per eV per atom. So large a change may come from a sharp peak, and is then unreliable."]}, "run_times": {"this_property": ["r²SCAN single point with band energies (8 atoms, 1,024 k-points, bands at 35 k-points, spin-polarised): 32 s on 4 vCPUs (AMD EPYC).", "r²SCAN single point with band energies, 9 runs (8 atoms, 1,024 k-points, spin-polarised): from 15 s (bands at 72 k-points) to 29 s (bands at 485 k-points) on 16 vCPUs (AMD EPYC), summing to 3.5 min.", "BoltzTraP2, band interpolation and Boltzmann transport, 5 runs (8 atoms, 23 bands): from 22 s (72 irreducible k-points) to 48 s (969 irreducible k-points) on 4 vCPUs (Intel Xeon), summing to 2.4 min.", "Together these used 68 vCPU-minutes."]}}